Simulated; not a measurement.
{"formula": "AcGeSbO6", "space_group": "P-31c", "property": "Mössbauer parameters", "of": {"nucleus": "121Sb"}, "method": {"name": "r²SCAN", "program": "dft", "known_error": "In our tests its isomer shifts missed 16 measured ones by 0.5 mm/s on average, and its quadrupole couplings missed 83 measured ones of various elements, three of them Sb's, by 10% in the median."}, "notes": ["The parameters are for atoms at rest. Velocities are for the γ ray of 37.13 keV. The coupling is eQVzz, for the ground level's tabulated quadrupole moment Q of −543 mb (Stone, IAEA, INDC(NDS)-0833, 2021).", "The isomer shift is against InSb, from the density at the nucleus by a straight line that is fitted to the measured shifts of 16 sites. In our tests that line put InSb itself at +0.47 mm/s, and not at zero. How well it ranks similar crystals hasn't been tested.", "Spin–orbit coupling is left out, which can move the gradients at and beside Sb. In our tests it moved some heavy elements' by next to nothing, and Bi's in Bi₂Se₃ by over half.", "The remaining notes are on the crystal's structure and ground state.", "The gap in r²SCAN is typically 20 to 30% too narrow, by our tests."], "structure": {"cell": {"a": 5.156, "c": 10.843}, "sites": [["Ac", "2b", 0, 0, 0], ["Ge", "2c", "1/3", "2/3", 0.25], ["Sb", "2d", "2/3", "1/3", 0.25], ["O", "12i", 0.0115, 0.3864, 0.1492]], "relaxed_in": "r²SCAN", "starting_structure": "a calculated one from the Alexandria database"}, "values": {"sites": {"Sb": {"isomer_shift_mm_per_s": 8.03, "quadrupole_coupling_mm_per_s": -1.4, "Vzz_1e21_V_per_m2": 3.2, "asymmetry": 0, "Vzz_axis": "along c"}}}, "ground_state": {"method": "r²SCAN", "program": "dft", "energy_above_hull_meV_per_atom": 0, "magnetic_order": "none"}, "notes_on_the_results": {"notes": ["By Löwdin's projections, Sb's valence shell holds 0.97 s and 1.75 p electrons, of which the p orbital along the axis of Vzz holds 0.58 electrons, and the two across it 0.58 each on average. These counts move charge from anions to cations, so they compare only between sites with like neighbours, and to about 0.03 electron. In our tests an imbalance of under 0.2 electron followed the gradient poorly. In a few test crystals an s electron was worth about −19 mm/s of shift, and a p electron +1."]}, "run_times": {"this_property": ["r²SCAN single point with electric field gradients (18 atoms, 196 k-points): 29 s on 4 vCPUs (Intel Xeon).", "r²SCAN single point (18 atoms, 196 k-points): 43 s on 4 vCPUs (Intel Xeon).", "Together these used 4.8 vCPU-minutes."]}}